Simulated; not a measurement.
{"formula": "PdAs2O6", "space_group": "Pmna", "property": "band gap under pressure", "method": {"name": "r²SCAN, from cells of slightly less and more volume with the shape and atoms relaxed, at 0 K", "program": "dft", "known_error": "In our tests of r²SCAN on nine mostly stiff crystals without moments, the gap's dE/d ln V was on average 1.0 eV from the measured one and its dE/dP 7 meV per GPa, though a soft crystal's error per GPa can be many times that."}, "notes": ["The remaining notes are on the crystal's structure and ground state.", "In our tests on compounds of Rh, Ir, Pd, Pt or Au with oxygen or a halogen, the gap in r²SCAN was typically 30 to 50% narrower than HSE06's, which may itself be too wide."], "structure": {"cell": {"a": 13.093, "b": 4.559, "c": 4.506}, "sites": [["Pd", "2a", 0, 0, 0], ["As", "4f", 0.1685, 0.5, 0], ["O", "4g", 0.25, 0.3227, 0.25], ["O", "8i", 0.108, 0.2452, 0.8042]], "relaxed_in": "r²SCAN", "starting_structure": "a guess, made by putting other elements into another crystal's structure, and relaxing or resizing it with learned potentials"}, "values": {"gap_slope_with_pressure_meV_per_GPa": 58.8, "gap_slope_with_log_volume_eV": -1.14, "least_direct_gap_slope_with_log_volume_eV": -1.53, "hydrostatic_bulk_modulus_GPa": 19.4}, "ground_state": {"method": "r²SCAN", "program": "dft", "energy_above_hull_meV_per_atom": 62, "band_gap_eV": 2.1, "magnetic_order": "none"}, "notes_on_the_results": {"notes": ["With 2% less and more volume (steps of 0.02 in ln V), and the shape and atoms relaxed, the pressure changes by +0.39 and −0.39 GPa, which is a bulk modulus of 19.4 GPa. Each 1% of volume changes a by −0.12%, b by 0.49% and c by 0.63%.", "The r²SCAN gap changes by +21 meV when squeezed and by −24 meV when stretched, so dE/d ln V is −1.14 eV and dE/dP is 58.8 meV per GPa.", "The least direct gap changes by +29 meV when squeezed and by −32 meV when stretched, so its dE/d ln V is −1.53 eV and its dE/dP is 78.9 meV per GPa.", "The remaining notes are on the crystal's structure and ground state.", "The crystal lies 62 meV per atom above another structure of this formula, one from the Materials Project in space group P-31m."]}, "run_times": {"this_property": ["r²SCAN relaxation in a fixed cell, 6 runs (18 atoms, 128 k-points): from 7 s (1 step) to 20 s (5 steps) on 16 vCPUs (AMD EPYC), summing to 83 s.", "r²SCAN single point with band energies, 3 runs (18 atoms, 32 k-points, bands at 37 k-points): 16 to 19 s each on 4 vCPUs (AMD EPYC), summing to 52 s.", "Together these used 26 vCPU-minutes."]}}